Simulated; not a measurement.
{"formula": "CuTaS3", "space_group": "P2_1/m", "property": "relaxed structure and formation energy", "method": {"name": "r²SCAN+rVV10", "program": "dft", "known_error": "On layered crystals in our tests, it missed measured formation enthalpies by 0.08 eV per atom and volumes by 1.9% on average. Its competing phases and elements may have used any of our builds. Put on one zero, their energies agreed within 0.13 meV per atom in nine of ten, but about one magnetic run in fifty ended in another state."}, "notes": ["A learned potential took the relaxation's first steps, and DFT finished it. No distortion of lower symmetry was looked for, except any that an order of spins or orbitals brings, so the crystal may be unstable against one.", "The values with spin–orbit coupling rest on a further run, with no atom moved. All the others leave it out.", "The hull is built from a list of measured and predicted phases of these elements, in the same method. Most of those were relaxed by a learned potential and then loosely by DFT, which in a few left the potential's cell as it was.", "In our tests the cohesive energies of 22 transition metals missed by 0.4 eV per atom on average, and a compound carries its elements' errors in proportion.", "A label such as S1 counts that element's sites, in the structure's order.", "The formation energy is relative to fcc Cu, bcc Ta and orthorhombic S₈.", "r²SCAN+rVV10 puts Cu's and Ag's filled d levels too high, so such a compound's gap is typically 0.6 to 1.1 eV too narrow, and can close."], "caution": "Some of these results are doubtful; see the notes after them.", "structure": {"cell": {"a": 5.95, "b": 3.463, "c": 9.872, "beta": 81.16}, "sites": [["Cu", "2e", 0.1353, 0.25, 0.249], ["Ta", "2e", 0.5117, 0.25, 0.6928], ["S", "2e", 0.2744, 0.25, 0.4531], ["S", "2e", 0.7664, 0.25, 0.232], ["S", "2e", 0.6952, 0.25, 0.8771]], "relaxed_in": "r²SCAN+rVV10", "before_relaxation": {"source": "a calculated one from the Alexandria database", "space_group": "P2_1/m", "cell": {"a": 6.049, "b": 3.473, "c": 10.554, "beta": 90.22}, "sites": [["Cu", "2e", 0.0788, 0.25, 0.2582], ["Ta", "2e", 0.5555, 0.25, 0.686], ["S", "2e", 0.2709, 0.25, 0.4489], ["S", "2e", 0.7063, 0.25, 0.2507], ["S", "2e", 0.7814, 0.25, 0.8593]]}}, "values": {"formation_energy_eV_per_atom": -0.857, "energy_above_hull_meV_per_atom": 59, "cohesive_energy_eV_per_atom": 5.2, "band_gap_eV": 0.33, "gap_is_direct": false, "least_direct_gap_eV": 0.39, "density_g_per_cm3": 5.63, "volume_Å3_per_atom": 20.1, "magnetic_order": "none", "formation_energy_with_spin_orbit_eV_per_atom": -0.853, "band_gap_with_spin_orbit_eV": 0.34, "least_direct_gap_with_spin_orbit_eV": 0.4, "dimensions_of_bonding": 2, "is_polar": false, "nearest_neighbours_Å": {"Cu–S": 2.23, "Ta–S": 2.26}, "neighbours": {"Cu": "4 S (1 at 2.23, 2 at 2.28 and 1 at 2.29 Å) and 2 Ta at 2.85 Å [CuS₄ tetrahedron, angles 99 to 124°]", "Ta": "6 S (5 at 2.26 to 2.47 and 1 at 2.94 Å) and 2 Cu at 2.85 Å [TaS₆ octahedron, uneven bonds, angles 78 to 102°]", "S1": "1 Cu at 2.29 Å and 3 Ta (2 at 2.47 and 1 at 2.94 Å)", "S2": "1 Cu at 2.23 Å and 2 Ta at 2.43 Å", "S3": "1 Ta at 2.26 Å and 2 Cu at 2.28 Å"}, "shortest_distances_of_other_pairs_Å": {"Cu–Cu": 3.46, "Ta–Ta": 3.46}, "lowest_mixture_of_other_formulas": [{"formula": "Cu3TaS4", "space_group": "P-43m", "share_of_atoms": 0.492, "formation_energy_eV_per_atom": -0.695, "structure_is_from": "the Materials Project"}, {"formula": "TaS3", "space_group": "P2_1/m", "share_of_atoms": 0.308, "formation_energy_eV_per_atom": -0.964, "structure_is_from": "the Materials Project"}, {"formula": "CuTa4S8", "space_group": "P-1", "share_of_atoms": 0.2, "formation_energy_eV_per_atom": -1.158, "structure_is_by_analogy": true}], "energy_above_that_mixture_meV_per_atom": 14}, "measured": ["Measured on TaCuS3 (Pnma): band gap 1.24 eV (photoluminescence).", "Measured on TaCuS3 (Pnma): optical gap 1.0 eV (roughly, at an unstated temperature, by diffuse reflectance, on a powder).", "Measured on TaCuS3 (Pnma): volume 19.80 Å³/atom (diffraction)."], "notes_on_the_results": {"notes": ["With a gap as narrow as this crystal's, r²SCAN+rVV10 can put the wrong valley lowest, as it does in Ge.", "The crystal's relaxation moved far from the starting structure.", "Through its 4 S, Cu shares edges with 2 Ta, and corners with 2 Cu (Cu–S–Cu 99°) and 3 Ta. Through its 6 S, Ta shares edges with 2 Cu and 4 Ta, and corners with 3 Cu.", "The strongest bonds, judged by their lengths, form layers, and the shortest contact between those is S–S at 3.54 Å.", "The crystal lies 59 meV per atom above another structure of this formula, a measured one (COD 1539850) in space group Pnma. That structure has a formation energy of −0.916 eV per atom and 19.4 Å³ per atom, and is listed with 20 atoms in its primitive cell. On its own mesh of k-points, that structure's gap is 0.6 eV in r²SCAN+rVV10 (a full calculation, which looks between those k-points, may find it up to 1 eV narrower, or closed).", "No moments survive from a start with parallel spins.", "The band gap is indirect, from a point near k = (0, 0.18, 0) to the zone-boundary point k = (0.5, 0, 0). The least direct gap lies at the zone-boundary point k = (0.5, 0, 0.5). Here k is in the reciprocal axes of the conventional cell."]}, "run_times": {"relaxation_and_ground_state": ["The learned potential PET-MAD, first guess at the structure, which DFT may not use (10 atoms): 11 s on 4 vCPUs (Intel Xeon).", "r²SCAN+rVV10 single point, 2 runs (10 atoms): 12 s (60 k-points) and 14 s (48 k-points, spin-polarised) on 4 vCPUs (AMD EPYC).", "r²SCAN+rVV10 single point (10 atoms, 240 k-points): 8 s on 16 vCPUs (AMD EPYC).", "r²SCAN+rVV10 relaxation, 3 runs (10 atoms): from 8 s (100 k-points, 2 steps) to 18 s (100 k-points, 11 steps) on 16 vCPUs (AMD EPYC), summing to 36 s.", "r²SCAN+rVV10 single point with band energies, 2 runs (10 atoms, 126 k-points): 6 s (bands at 48 k-points) and 7 s (bands at 184 k-points) on 16 vCPUs (AMD EPYC).", "r²SCAN+rVV10 single point with band energies (10 atoms, 126 k-points, bands at 10 k-points): 13 s on 4 vCPUs (AMD EPYC).", "r²SCAN+rVV10+SOC single point with band energies (10 atoms, 60 k-points, bands at 14 k-points): 9 s on 16 vCPUs (AMD EPYC).", "Together these used 21 vCPU-minutes."]}}